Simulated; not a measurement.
{"formula": "GeO2", "space_group": "Pbcn", "property": "surface energy and band edges", "of": {"face": "(0 2 1)", "termination": "O, with O at 0.11 Å and Ge at 0.67 Å beneath it as cut"}, "method": {"name": "r²SCAN on a slab, with HSE06 for the band edges that are marked so", "program": "dft", "known_error": "In our tests on ten faces, ionisation energies were on average 0.4 eV off in HSE06 and 0.8 in r²SCAN, and up to 1.1 and 1.7 too low (MgO), and seven faces' affinities 0.3 and 0.4 eV off on average, and up to 0.9 and 1.2; the surface energy is untested."}, "notes": ["The band edges are the crystal's own, and leave out the face's states in the gap.", "The cut breaks 17.0 Ge–O (1.87 to 1.94 Å) bonds per nm², for the two new faces together.", "The slab is bare and stoichiometric. A learned potential (PET-OMat) chose its cut and starting positions, from which r²SCAN relaxed it, with its middle held. A reconstruction may have been missed.", "The remaining notes are on the crystal's structure and ground state.", "The gap in r²SCAN is typically 20 to 30% too narrow, by our tests."], "structure": {"cell": {"a": 4.31, "b": 5.326, "c": 4.771}, "sites": [["Ge", "4c", 0, 0.1578, 0.25], ["O", "8d", 0.2319, 0.1133, 0.5794]], "relaxed_in": "r²SCAN", "starting_structure": "a calculated one from the Materials Project", "slab": {"atoms": 96, "thickness_A": 18.6, "surface_cell": {"a": 4.31, "b": 10.93, "gamma": 90.0}}}, "values": {"surface_energy_J_per_m2": 1.29, "ionisation_energy_eV": 8.76, "electron_affinity_eV": 5.95, "ionisation_energy_hse06_eV": 9.64, "electron_affinity_hse06_eV": 5.66, "gap_at_face_eV": 2.49, "filled_surface_states_above_valence_top_eV": 0.32, "tensile_surface_stress_averaged_over_directions_N_per_m": 0.7, "outer_atoms_move_out_from_slab_middle_A": {"O": 0.1}}, "ground_state": {"method": "r²SCAN", "program": "dft", "energy_above_hull_meV_per_atom": 36, "magnetic_order": "none"}, "notes_on_the_results": {"notes": ["The remaining notes are on the crystal's structure and ground state.", "The crystal lies 36 meV per atom above another structure of this formula, one from the Materials Project in space group P4_2/mnm."]}, "run_times": {"this_property": ["The learned potential PET-OMat, first guess at the structure, which DFT may not use (12 atoms): 8 s on 4 vCPUs (Intel Xeon).", "The learned potential PET-OMat, screening and relaxations of candidate slabs, 3 runs (at most 128 atoms): from 37 s (1 face) to 5.8 min (14 faces) on 16 vCPUs, summing to 7.6 min.", "r²SCAN relaxation in a fixed cell, 6 runs (cell with vacuum): from 9 s (24 atoms, 16 k-points, 5 steps) to 45 s (60 atoms, 8 k-points, 5 steps) on 16 vCPUs, summing to 2.3 min.", "r²SCAN single point, 4 runs (cell with vacuum): from 13 s (60 atoms, 20 k-points) to 25 s (96 atoms, 10 k-points) on 16 vCPUs (AMD EPYC), summing to 65 s.", "r²SCAN single point, 8 runs: from 4 s (12 atoms, 110 k-points) to 32 s (60 atoms, 6 k-points, cell with vacuum) on 4 vCPUs (AMD EPYC), summing to 95 s.", "r²SCAN single point with band energies, 3 runs (cell with vacuum): from 22 s (36 atoms, 25 k-points, bands at 46 k-points) to 57 s (96 atoms, 10 k-points, bands at 21 k-points) on 16 vCPUs (AMD EPYC), summing to 1.9 min.", "r²SCAN single point with band energies, 2 runs (12 atoms, bands at 1 k-point): 5 s (108 k-points) and 5 s (64 k-points) on 4 vCPUs (AMD EPYC).", "HSE06 single point (12 atoms, 108 k-points): 11 s on 16 vCPUs (AMD EPYC).", "HSE06 single point, 3 runs (cell with vacuum): from 36 s (24 atoms, 9 k-points) to 9.2 min (60 atoms, 6 k-points) on 16 vCPUs (AMD EPYC), summing to 11 min.", "Together these used 6.6 vCPU-hours.", "These runs were for 3 cuts of its faces together."]}}